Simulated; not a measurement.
{"formula": "Li5NbO5", "space_group": "C2/m", "property": "Seebeck coefficient against doping and temperature", "of": {"carriers": "electrons"}, "method": {"name": "Boltzmann equation at a constant relaxation time, on r²SCAN's bands with spin–orbit coupling", "program": "The DFT code and BoltzTraP2 26.3.1"}, "notes": ["BoltzTraP2 interpolated the bands from 453 k-points that symmetry leaves distinct, and misses further points near the edges by about 2 meV.", "Each mass is that of one parabolic band with as many electrons and the same conductivity or Seebeck coefficient.", "While one sign of carrier conducts, the coefficient depends on how the relaxation time changes with energy, and not on its length. The second set of values has scattering in proportion to the density of states, which in doped crystals missed measurements by more, nearly always falling short, and sometimes had the wrong sign.", "Doping only moves the Fermi level in the static crystal's bands, which is crude at 10²¹ per cm³. Phonon drag and polarons are left out, and whether the crystal can be so doped or so heated isn't calculated.", "The remaining notes are on the crystal's structure and ground state.", "In a wide-gap oxide of Ti, V, Nb, Ta, Mo or W, the gap in r²SCAN is typically 0 to 15% below the measured edge of absorption, by our tests."], "caution": "Some of these results are doubtful; see the notes after them.", "structure": {"cell": {"a": 9.673, "b": 4.01, "c": 5.788, "beta": 108.77}, "sites": [["Li", "2a", 0, 0, 0], ["Li", "4i", 0.2875, 0, 0.1555], ["Li", "4i", 0.3091, 0, 0.6384], ["Nb", "2c", 0, 0, 0.5], ["O", "2d", 0, 0.5, 0.5], ["O", "4i", 0.1462, 0, 0.3263], ["O", "4i", 0.1576, 0, 0.8179]], "relaxed_in": "r²SCAN", "starting_structure": "a calculated one from the Materials Project"}, "values": {"net_doping_per_cm3": [1e+18, 1e+19, 1e+20, 1e+21], "seebeck_coefficient_microvolt_per_K": {"300 K": [-622, -425, -241, -96], "600 K": [-735, -537, -341, -162], "900 K": [-789, -591, -393, -204]}, "seebeck_coefficient_with_scattering_by_density_of_states_microvolt_per_K": {"300 K": [-514, -318, -144, -59], "600 K": [-650, -452, -262, -116], "900 K": [-727, -529, -334, -164]}, "seebeck_coefficient_by_axis_microvolt_per_K": {"best conducting": {"300 K": [-637, -440, -256, -107], "600 K": [-749, -551, -355, -172], "900 K": [-799, -601, -403, -211]}, "second": {"300 K": [-585, -388, -201, -47], "600 K": [-679, -481, -286, -111], "900 K": [-736, -538, -341, -158]}, "third": {"300 K": [-600, -404, -218, -74], "600 K": [-698, -500, -304, -123], "900 K": [-743, -545, -348, -156]}}, "conductivity_over_relaxation_time_1e18_per_ohm_m_s": {"300 K": [0.022, 0.22, 2.1, 17], "600 K": [0.018, 0.18, 1.8, 16], "900 K": [0.016, 0.16, 1.6, 15]}, "conductivity_over_relaxation_time_by_axis_1e18_per_ohm_m_s": {"best conducting": {"300 K": [0.046, 0.46, 4.5, 42], "600 K": [0.043, 0.43, 4.2, 41], "900 K": [0.041, 0.41, 4.1, 40]}, "second": {"300 K": [0.017, 0.17, 1.5, 7.8], "600 K": [0.0095, 0.094, 0.9, 6.1], "900 K": [0.0066, 0.066, 0.64, 5.1]}, "third": {"300 K": [0.0035, 0.035, 0.33, 2.1], "600 K": [0.0023, 0.023, 0.22, 1.7], "900 K": [0.0017, 0.017, 0.17, 1.4]}}, "fermi_level_above_the_conduction_band_bottom_eV": {"300 K": [-0.11, -0.05, 0.01, 0.11], "600 K": [-0.3, -0.18, -0.06, 0.09], "900 K": [-0.51, -0.33, -0.15, 0.05]}, "conductivity_mass_in_electron_masses": {"300 K": [1.3, 1.3, 1.3, 1.6], "600 K": [1.6, 1.6, 1.6, 1.7], "900 K": [1.7, 1.7, 1.7, 1.8]}, "seebeck_mass_in_electron_masses": {"300 K": [2.7, 2.7, 2.9, 3.4], "600 K": [3.2, 3.2, 3.3, 3.4], "900 K": [3.3, 3.3, 3.3, 3.3]}, "highest_power_factor_over_relaxation_time_1e10_W_per_m_K2_s": {"300 K": 17, "600 K": 43, "900 K": 64}, "doping_at_that_power_factor_per_cm3": {"300 K": 5e+20, "600 K": 1e+21, "900 K": 1e+21}, "seebeck_coefficient_at_that_power_factor_microvolt_per_K": {"300 K": -133, "600 K": -162, "900 K": -204}, "gap_of_these_bands_eV": 3.59}, "ground_state": {"method": "r²SCAN", "program": "dft", "energy_above_hull_meV_per_atom": 10, "magnetic_order": "none"}, "notes_on_the_results": {"notes": ["The bands have a gap of 3.59 eV, against a gap of 3.59 eV without spin–orbit coupling.", "Within 0.3 eV of their bottom, the conduction bands have minima at Γ (one valley), at the zone-boundary point k = (1, 0, −0.5) (one valley, 0.03 eV higher) and at a point near k = (0.65, 0, −0.26) (2 valleys, 0.16 eV higher). Here k is in the reciprocal axes of the conventional cell. Valleys with a barrier of under 15 meV between them count as one.", "The values without an axis are for grains of all orientations side by side. In so low a symmetry the axes are the conductivity's principal ones, which are found anew at each doping and temperature. It can conduct under 5% as well along the third as it does at best, so the coefficient there is of little use.", "The highest power factor is sought among the dopings of 10¹⁷ to 10²¹ per cm³ that give the coefficient the carriers' own sign, and leave the Fermi level within 0.5 eV of the gap. At 600 and 900 K it is still rising at one of those limits.", "The remaining notes are on the crystal's structure and ground state.", "Learned potentials relaxed some other structures of this formula and put them higher, and DFT didn't calculate them, so one may still be lower."], "on_the_method": {"known_error": "In our only tests with gaps over 1 eV in r²SCAN, on three oxides and TiCoSb, whose gaps reach 2.2 eV, it fell short of all 14 measured coefficients, typically by a third."}}, "run_times": {"this_property": ["r²SCAN+SOC single point with band energies, 3 runs (11 atoms, 100 k-points): from 9 s (bands at 109 k-points) to 19 s (bands at 296 k-points) on 16 vCPUs (AMD EPYC), summing to 40 s.", "BoltzTraP2, band interpolation and Boltzmann transport (11 atoms, 9 bands, 453 irreducible k-points): 10 s on 4 vCPUs (Intel Xeon).", "BoltzTraP2, band interpolation and search for valleys (11 atoms, 9 bands, 453 irreducible k-points): 6 s on 4 vCPUs (Intel Xeon).", "Together these used 12 vCPU-minutes."]}}